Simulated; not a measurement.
{"formula": "BaCoZnGa2", "space_group": "P4/mmm", "property": "plasma frequency and Fermi velocity", "method": {"name": "r²SCAN", "program": "The DFT code and BoltzTraP2 26.3.1", "known_error": "In our tests on 28 metals, its plasma frequencies missed the measured ones by 13% in the median and were mostly too high, most of all in the magnets Fe and FeSn, at 1.7 and 2.6 times the measured."}, "notes": ["BoltzTraP2 interpolated the bands from 1200 irreducible k-points. The sums over the Fermi surface are at 300 K, without spin–orbit coupling. The plasma frequency is Drude's, unscreened. All electrons are taken to have one mean free path λ, which isn't calculated. Correlations that make electrons heavier are left out.", "These are the figures of the magnetic order that is given, and can change much with that order.", "The remaining notes are on the crystal's structure and ground state.", "r²SCAN puts the magnetic metals Cr, Fe and Co too low in energy beside many of their compounds, so one that has been made can seem unstable, most of all where that element is among its competing phases.", "r²SCAN can give a metal moments that are too large, or that the real one lacks, and can choose the wrong order."], "values": {"plasma_frequency_eV": 2.44, "rms_fermi_velocity_1e5_m_per_s": 4.0, "resistivity_times_mean_free_path_1e-16_ohm_m2": 35.6, "lowest_plasma_frequency_eV": 2.27, "highest_plasma_frequency_eV": 2.52, "resistivity_times_mean_free_path_along_best_axis_1e-16_ohm_m2": 33.7, "resistivity_times_mean_free_path_along_worst_axis_1e-16_ohm_m2": 40.2, "spin_polarisation_of_current_percent": 40}, "structure": {"cell": {"a": 4.645, "c": 4.803}, "sites": [["Ba", "1a", 0, 0, 0], ["Co", "1d", 0.5, 0.5, 0.5], ["Zn", "1c", 0.5, 0.5, 0], ["Ga", "2e", 0, 0.5, 0.5]], "relaxed_in": "r²SCAN", "starting_structure": "a calculated one from the Alexandria database"}, "ground_state": {"method": "r²SCAN", "program": "dft", "energy_above_hull_meV_per_atom": 89, "magnetic_order": "ferromagnetic"}, "notes_on_the_results": {"notes": ["The plasma frequency is 2.52 eV in the ab plane and 2.27 along c, with a root mean square of 2.44.", "The resistivity times λ is 33.7 × 10⁻¹⁶ Ω m² in the ab plane and 40.2 along c, with a harmonic mean of 35.6.", "The mean plasma frequency is 2.04 eV for the majority spin and 1.33 eV for the minority spin, which add in squares. In these sums the two spins have 0.17 and 0.12 states per eV and atom, with root-mean-square velocities of 4.40 and 3.37 × 10⁵ m/s. With one relaxation time, the current's spin polarisation is 40%, in favour of the majority spin."]}, "run_times": {"this_property": ["r²SCAN single point with band energies (5 atoms, 1,024 k-points, bands at 80 k-points, spin-polarised): 31 s on 4 vCPUs (AMD EPYC).", "r²SCAN single point with band energies, 6 runs (5 atoms, 1,024 k-points, spin-polarised): from 9 s (bands at 448 k-points) to 24 s (bands at 1,200 k-points) on 16 vCPUs (AMD EPYC), summing to 1.8 min.", "BoltzTraP2, band interpolation and Boltzmann transport, 4 runs (5 atoms, 6 bands): from 6 s (80 irreducible k-points) to 17 s (1,200 irreducible k-points) on 4 vCPUs (AMD EPYC), summing to 42 s.", "Together these used 34 vCPU-minutes."]}}